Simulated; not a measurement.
{"fragment": "H2O", "formula": "H2O", "face": "Co(0001)", "about": "Part of a network of reactions for the thermal atomic layer deposition of Co on itself. The slab was cut from the crystal at rev-vdW-DF2's lattice (a = 2.478, c = 4.003 Å), and is 6.0 Å thick, with its lowest 50% of atoms held. It's a magnet in rev-vdW-DF2, with up to 1.7 μB on an atom, and the learned potentials that proposed its structures take no spin. In rev-vdW-DF2's tests of this slab with Cl, CO and an adatom, a finer k-mesh than the energies' moved an energy of adsorption by up to 0.02 eV (1.2%), a wider cell (where the site was the same) by 0.01 eV (0.7%), and more held layers by 0.02 eV (0.9%), where the percentages are of those energies' mean size. r²SCAN+rVV10 makes the clean slab a stronger magnet than rev-vdW-DF2 does (1.80 μB an atom against 1.67), and can stand apart on it: counted from CH₄ and H₂, it puts a C atom 0.67 eV higher, against at most 0.13 on the pure metals without spin.", "method": "Plane-wave PAW DFT. rev-vdW-DF2 made the structures and vibrations, from starts that learned potentials proposed, and r²SCAN+rVV10, optB88-vdW and RPBE are single points on those structures. optB88-vdW is close kin to rev-vdW-DF2, so their agreement shows little, and RPBE has no dispersion, so it binds large fragments too weakly. A star marks what is adsorbed. Each fragment is alone in its cell on a clean face, where a film that grows is crowded and rough. Energies are electronic, with no zero-point energy unless they say so. The slab is Co64, with its lowest 32 atoms held, in a cell of 0.85 nm² by 22.5 Å, with a dipole correction. Its k-mesh is 2×2 shifted for structures and 3×3 shifted for energies, which are extrapolated from a Gaussian smearing of 0.2 eV. Each energy had a search for lower electronic states. rev-vdW-DF2's also tested for a magnet, and the other methods have spin only where it found one. Free molecules and solids were relaxed in rev-vdW-DF2 too, in cells and meshes of their own, and each method has one cutoff for them and the slab. Atoms count as bonded within 1.22 times the sum of their covalent radii plus 0.1 Å, and hollows of different stacking aren't told apart. Wavenumbers are with the slab held still, so by the reduced mass the stretch of a bond to one of its atoms is too low, by up to about half where that atom is much the lighter.", "search": "The learned potential PET-MAD relaxed 32 starts, which were made by docking it at random sites. It then tried 16 changes to the lowest. Another learned potential relaxed 96 more starts. DFT relaxed 4 of the proposed structures.", "known_errors": ["Against 9 binding energies of H, O and small molecules on Ru, Rh and Ir, derived from measurements, the mean absolute error was 0.33 eV (29% of the mean size) in rev-vdW-DF2, 0.49 (43%) in r²SCAN+rVV10, 0.33 (29%) in optB88-vdW and 0.29 (25%) in RPBE. In rev-vdW-DF2, all of them were too strong. RPBE's error is mostly that of NH₃ and two alkanes, which it binds too weakly or not at all. In rev-vdW-DF2, 7 differences between them of over 0.2 eV (0.61 on average) were 25% off, and 100% had the right sign. So rev-vdW-DF2 missed our pass mark (0.2 eV and 25%, with differences under 50% off and 85% right in sign). Trends between faces are barely tested. No measured case had a halogen, a precursor or a large ligand, or was on Mo or a compound.", "A random 75 early fragments were searched again, about three times as hard and from another seed. In rev-vdW-DF2 that found a state over 0.1 eV lower (3% of a mean formation energy) in 6 of them, by at most 0.8 eV. The larger ones among them had had about 50 to 65 starts on PET-MAD, where later ones have 112."], "adsorption_energy_eV": {"reaction": "H2O(g) → H2O*", "rev-vdW-DF2": -0.44, "r²SCAN+rVV10": -0.55, "optB88-vdW": -0.45, "RPBE": -0.05, "range": "0.50 eV, 134% of their mean size (0.11 eV without RPBE)", "signs": "agree"}, "desorption": {"about": "Whole, by detailed balance with an ideal gas, assuming that every collision sticks with no barrier, on 15 sites a nm². It may react sooner. The adsorbate's atoms vibrate harmonically on a rigid slab, with imaginary modes and those under 50 cm⁻¹ raised to that, which understates the entropy of what is loosely bound.", "°C": [200, 300, 400], "rev-vdW-DF2_zero_point_change_on_adsorbing_eV": 0.07, "free_energy_of_adsorption_at_10_Pa_eV": {"rev-vdW-DF2": [0.61, 0.82, 1.02], "r²SCAN+rVV10": [0.5, 0.71, 0.91], "optB88-vdW": [0.6, 0.8, 1.01]}, "log10_rate_constant_per_s": {"rev-vdW-DF2": [10.8, 11.4, 11.8], "r²SCAN+rVV10": [9.6, 10.4, 11.0], "optB88-vdW": [10.7, 11.3, 11.7], "range": [1.2, 1.0, 0.8]}, "unbound_at_this_structure_or_too_weakly_bound_for_a_rate_in": ["RPBE"]}, "in_rev-vdW-DF2": {"bonded": "O to 1 Co", "bonds_to_the_slab_Å": {"O1–Co(s)": [2.19]}, "own_bonds_Å": {"O1–H2": 0.98, "O1–H3": 0.98}, "bader_charge_e": 0.01, "bader_charges_e": {"O1": -1.11, "H2": 0.56, "H3": 0.56}, "work_function_eV": {"clean": 5.21, "with_it": 4.6}, "d_band_centre_of_the_bonded_atoms_when_clean_eV": -1.39, "moment_of_the_cell_μB": {"clean": 106.89, "with_it": 106.76}, "largest_move_of_a_slab_atom_Å": 0.1, "wavenumbers_cm-1": "84 92 96 207 443 476 1549 3540 3641", "structure_Å": "O1 0.00 0.00 2.29; H2 -0.85 -0.40 2.55; H3 -0.07 0.94 2.53; Co(s) 0.00 -0.01 0.10"}, "run_times": ["a search for a fragment's poses with the learned potential PET-MAD (67 atoms): 119 s on 16 vCPUs (AMD EPYC).", "relaxations with a learned potential, and not DFT (67 atoms): 8 s on one shared H100.", "rev-vdW-DF2 relaxation of a slab, 5 runs (64 to 67 atoms): 82 to 367 s each on 16 vCPUs (AMD EPYC, Intel Xeon).", "rev-vdW-DF2 single point on a slab, with a search for lower electronic states, 3 runs (64 to 67 atoms): 138 to 322 s each on 16 vCPUs (Intel Xeon).", "r²SCAN+rVV10 single point on a slab, with a search for lower electronic states, 2 runs (64 to 67 atoms): 241 to 267 s each on 16 vCPUs (AMD EPYC).", "optB88-vdW single point on a slab, with a search for lower electronic states, 2 runs (64 to 67 atoms): 277 to 504 s each on 16 vCPUs (Intel Xeon).", "RPBE single point on a slab, with a search for lower electronic states, 2 runs (64 to 67 atoms): 124 to 162 s each on 16 vCPUs (AMD EPYC).", "rev-vdW-DF2 force constants of an adsorbate by finite differences in the DFT code (67 atoms): 592 s on 16 vCPUs (Intel Xeon)."]}